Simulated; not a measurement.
{"material": "amorphous Ti₀.₉Al₀.₁O₁.₁₉N₀.₅₁ on GaN", "family": "amorphous insulators on GaN and silicon carbide", "design": {"channel": "GaN", "host": "Ti", "guest": "Al", "share": 0.1, "nitrogen": 0.3}, "what": "one cell of amorphous Ti₀.₉Al₀.₁O₁.₁₉N₀.₅₁", "formula": "Al4Ti36N20O48", "method": "Quenched from the melt with the learned potential PET-MAD, which also gave the vibrations, and relaxed with its cell in r²SCAN (our DFT code). The gap with vibrations is from one snapshot, so its difference from the gap at rest is noisy. A gap is at Γ. It passes over one filled level for every 20 anions, and up to as many empty ones that are spread over fewer than ten atoms. The optical permittivity is from r²SCAN in VASP.", "check_against_measurements": {"summary": "Barriers for holes were compared with 18 photoemission values from three groups, mostly of simple oxides on GaN. A change of insulator within one group's values was 0.63 eV off, against 1.03 eV for predicting no change, but among the metal oxides alone it was hardly better than predicting no change. Barriers for electrons failed the same check (1.6 eV off, no better than no change), and oxynitrides, the interface's own dipole and the other properties are unchecked.", "properties": {"barrier for holes": {"bar": "missed, with an error in a change of 0.63 eV, where 0.5 was allowed and predicting no change gives 1.03", "least_change_taken_as_resolved": "0.65 eV"}}, "failed": {"barrier for electrons": "an error in a change of 1.63 eV, against a bar of 0.50 and 1.60 for predicting no change"}}, "known_limit": "Against 12 measured cases on GaN and SiC, ten of this method's conduction edges were within about 0.8 eV, as often high as low. MgO's was about 3 eV too low, and that of an oxide of Al and Ti 1.5 eV too high. So a change in the barrier for electrons between insulators was no better than predicting none.", "caveats": ["By our own rule, a cell is partly crystallised if its cations' strongest Bragg peak is over half a perfect crystal's. Glassy ones have 0.15 to 0.4 of it, and some lie between.", "The hybrid's gaps of these glasses can miss those of real films by about 2 eV either way. Silica's is 9.9 eV against a measured 8.9 (Afanas'ev and Stesmans, 2000), and MgO's barriers on GaN are 2.3 eV for holes and 0.1 for electrons, against a measured 1.2 and 2.8 (Supardan and colleagues, 2019)."], "quench_ps": 14.7, "partly_crystallised": false, "gap_ev": {"r2scan": 2.622, "hse06": 3.589, "dielectric_dependent_pbe0": 3.622, "dielectric_dependent_pbe0_with_vibrations": 3.633}, "cations": {"Al": {"anions_around": 4.5, "median_bond_angstrom": 1.86}, "Ti": {"anions_around": 5.278, "median_bond_angstrom": 1.955}}, "largest_force_left_ev_angstrom": 0.027, "structure_from_learned_potential": {"lattice_angstrom": [[11.054, 0.0, 0.0], [0.0, 11.054, 0.0], [0.0, 0.0, 11.054]], "sites_fractional": [["N", 0.7944, 0.1068, 0.5601], ["O", 0.9827, 0.6985, 0.9794], ["Al", 0.7343, 0.4181, 0.9708], ["O", 0.3786, 0.4408, 0.9199], ["N", 0.2247, 0.8557, 0.3573], ["O", 0.3488, 0.6886, 0.5727], ["N", 0.6085, 0.3105, 0.9242], ["O", 0.8162, 0.6841, 0.7123], ["N", 0.1687, 0.0622, 0.5064], ["Ti", 0.3551, 0.6108, 0.9943], ["N", 0.612, 0.1681, 0.3751], ["Ti", 0.7247, 0.7904, 0.7992], ["N", 0.8348, 0.4691, 0.8436], ["Ti", 0.0002, 0.0265, 0.2065], ["O", 0.3316, 0.261, 0.4763], ["Ti", 0.5155, 0.9811, 0.7408], ["O", 0.7158, 0.3427, 0.6774], ["Ti", 0.4662, 0.1438, 0.4686], ["Ti", 0.4838, 0.9137, 0.0733], ["O", 0.5819, 0.7571, 0.4874], ["O", 0.6379, 0.8369, 0.1519], ["O", 0.4098, 0.2304, 0.072], ["Ti", 0.2891, 0.4696, 0.7712], ["Ti", 0.2058, 0.4657, 0.2208], ["Ti", 0.1122, 0.6314, 0.8915], ["Ti", 0.0846, 0.1684, 0.6282], ["N", 0.6038, 0.0792, 0.1172], ["O", 0.7369, 0.7406, 0.9661], ["Ti", 0.2702, 0.7625, 0.7028], ["N", 0.5252, 0.1436, 0.7816], ["Ti", 0.6187, 0.6759, 0.0814], ["Ti", 0.6907, 0.5342, 0.4164], ["Ti", 0.5265, 0.6564, 0.5999], ["Al", 0.7086, 0.9748, 0.1968], ["Ti", 0.0865, 0.9058, 0.4609], ["O", 0.0806, 0.2685, 0.4716], ["O", 0.5443, 0.9569, 0.9186], ["N", 0.9578, 0.9722, 0.3598], ["O", 0.9519, 0.5295, 0.6146], ["Ti", 0.8807, 0.8421, 0.9987], ["N", 0.3607, 0.5027, 0.1408], ["N", 0.613, 0.623, 0.2599], ["Ti", 0.8333, 0.0309, 0.7284], ["Ti", 0.8233, 0.9652, 0.4655], ["O", 0.7533, 0.3856, 0.4269], ["O", 0.7605, 0.1133, 0.8547], ["O", 0.9908, 0.0755, 0.722], ["Ti", 0.5644, 0.3095, 0.7431], ["Ti", 0.9716, 0.304, 0.094], ["O", 0.1811, 0.875, 0.6167], ["Ti", 0.1942, 0.1904, 0.3806], ["O", 0.0371, 0.4742, 0.3889], ["N", 0.1667, 0.0718, 0.2505], ["Ti", 0.9707, 0.7254, 0.6241], ["O", 0.9519, 0.2647, 0.929], ["O", 0.0899, 0.724, 0.7487], ["N", 0.4672, 0.736, 0.0354], ["O", 0.7009, 0.9189, 0.3502], ["Ti", 0.8019, 0.5065, 0.6837], ["Ti", 0.9782, 0.3771, 0.8249], ["O", 0.9435, 0.1812, 0.2011], ["O", 0.2963, 0.4951, 0.3779], ["O", 0.2242, 0.1526, 0.7127], ["N", 0.8604, 0.8929, 0.8472], ["O", 0.5432, 0.2527, 0.5739], ["O", 0.4585, 0.9007, 0.2606], ["Ti", 0.6187, 0.1315, 0.9335], ["Ti", 0.4806, 0.3772, 0.045], ["N", 0.0723, 0.7139, 0.4793], ["O", 0.8228, 0.6305, 0.4217], ["O", 0.1539, 0.6374, 0.2633], ["O", 0.0764, 0.4356, 0.1246], ["O", 0.354, 0.8967, 0.76], ["Ti", 0.0741, 0.7302, 0.13], ["O", 0.2313, 0.2982, 0.2456], ["Ti", 0.9794, 0.6218, 0.3596], ["Al", 0.0609, 0.4202, 0.5422], ["O", 0.6651, 0.5557, 0.5905], ["Ti", 0.7029, 0.2428, 0.507], ["N", 0.916, 0.8775, 0.5789], ["Ti", 0.5656, 0.7879, 0.3223], ["O", 0.1342, 0.2018, 0.0362], ["O", 0.1222, 0.4651, 0.855], ["N", 0.2169, 0.4511, 0.6122], ["O", 0.5094, 0.4987, 0.4481], ["Ti", 0.4563, 0.541, 0.2874], ["O", 0.5638, 0.7217, 0.7405], ["O", 0.3867, 0.1168, 0.3086], ["Ti", 0.5303, 0.1904, 0.2261], ["O", 0.828, 0.3794, 0.0919], ["O", 0.8436, 0.9656, 0.1155], ["O", 0.0061, 0.3187, 0.6712], ["N", 0.2907, 0.6306, 0.8183], ["Ti", 0.2808, 0.0155, 0.6356], ["O", 0.4062, 0.6944, 0.3311], ["N", 0.2026, 0.6658, 0.0293], ["Al", 0.3094, 0.9686, 0.2639], ["O", 0.6743, 0.929, 0.7051], ["O", 0.6167, 0.5198, 0.0205], ["Ti", 0.3548, 0.419, 0.5231], ["O", 0.4418, 0.4334, 0.687], ["O", 0.9361, 0.6894, 0.2111], ["N", 0.4413, 0.0186, 0.578], ["Ti", 0.2523, 0.165, 0.1229], ["O", 0.3348, 0.9909, 0.0976], ["O", 0.5438, 0.3598, 0.208], ["Ti", 0.2428, 0.7009, 0.4014], ["O", 0.0499, 0.8889, 0.0981]]}, "structure_after_r2scan": {"lattice_angstrom": [[10.952, -0.037, 0.085], [-0.037, 11.219, -0.063], [0.085, -0.063, 10.951]], "sites_fractional": [["N", 0.7939, 0.1076, 0.5605], ["O", 0.9842, 0.7024, 0.9863], ["Al", 0.7313, 0.4202, 0.971], ["O", 0.3723, 0.4384, 0.9226], ["N", 0.2177, 0.8536, 0.3454], ["O", 0.3513, 0.693, 0.574], ["N", 0.6072, 0.3104, 0.926], ["O", 0.8176, 0.6845, 0.7097], ["N", 0.1682, 0.0597, 0.5057], ["Ti", 0.3552, 0.6111, 0.9955], ["N", 0.6128, 0.1732, 0.3724], ["Ti", 0.726, 0.7928, 0.7979], ["N", 0.8326, 0.4732, 0.843], ["Ti", 0.998, 0.0315, 0.2036], ["O", 0.336, 0.2578, 0.4759], ["Ti", 0.517, 0.9807, 0.7425], ["O", 0.7152, 0.3432, 0.6762], ["Ti", 0.467, 0.1406, 0.4695], ["Ti", 0.4828, 0.9082, 0.071], ["O", 0.5895, 0.7553, 0.485], ["O", 0.6374, 0.8356, 0.1516], ["O", 0.4107, 0.2272, 0.0676], ["Ti", 0.2878, 0.4695, 0.7738], ["Ti", 0.1985, 0.4589, 0.2297], ["Ti", 0.1126, 0.6365, 0.8931], ["Ti", 0.0854, 0.1689, 0.6276], ["N", 0.6025, 0.0794, 0.1191], ["O", 0.7415, 0.7424, 0.9635], ["Ti", 0.2709, 0.7649, 0.7056], ["N", 0.5243, 0.1408, 0.7857], ["Ti", 0.6226, 0.6752, 0.0789], ["Ti", 0.6901, 0.5329, 0.4173], ["Ti", 0.5269, 0.6609, 0.5991], ["Al", 0.7048, 0.9746, 0.1975], ["Ti", 0.0848, 0.9074, 0.4589], ["O", 0.0851, 0.2668, 0.4706], ["O", 0.5496, 0.9541, 0.9186], ["N", 0.9574, 0.9773, 0.3602], ["O", 0.9563, 0.5269, 0.614], ["Ti", 0.8856, 0.8455, 0.9984], ["N", 0.3525, 0.5034, 0.1421], ["N", 0.615, 0.6228, 0.2575], ["Ti", 0.8313, 0.0344, 0.7346], ["Ti", 0.8204, 0.9658, 0.466], ["O", 0.7534, 0.3876, 0.4281], ["O", 0.7628, 0.1153, 0.8643], ["O", 0.99, 0.0778, 0.7221], ["Ti", 0.5641, 0.3064, 0.7455], ["Ti", 0.9624, 0.3056, 0.0961], ["O", 0.1843, 0.8715, 0.6112], ["Ti", 0.1993, 0.1873, 0.3788], ["O", 0.0492, 0.4704, 0.3844], ["N", 0.1673, 0.0707, 0.2478], ["Ti", 0.9719, 0.7288, 0.6242], ["O", 0.9499, 0.272, 0.9287], ["O", 0.0918, 0.7274, 0.7514], ["N", 0.4699, 0.7332, 0.0335], ["O", 0.6974, 0.9229, 0.3511], ["Ti", 0.8026, 0.5093, 0.6811], ["Ti", 0.9768, 0.3818, 0.8226], ["O", 0.9362, 0.1818, 0.2008], ["O", 0.3004, 0.4879, 0.3779], ["O", 0.2243, 0.1529, 0.7133], ["N", 0.8641, 0.8941, 0.8443], ["O", 0.5455, 0.2438, 0.5781], ["O", 0.4554, 0.8975, 0.2574], ["Ti", 0.6159, 0.133, 0.9382], ["Ti", 0.4739, 0.376, 0.0444], ["N", 0.0733, 0.7119, 0.4788], ["O", 0.8273, 0.6247, 0.4274], ["O", 0.1577, 0.6343, 0.2625], ["O", 0.0715, 0.4305, 0.1285], ["O", 0.3511, 0.9001, 0.7642], ["Ti", 0.0807, 0.7395, 0.1366], ["O", 0.2309, 0.2926, 0.2427], ["Ti", 0.983, 0.6175, 0.3609], ["Al", 0.0641, 0.4175, 0.5404], ["O", 0.6626, 0.5556, 0.5937], ["Ti", 0.7054, 0.2436, 0.509], ["N", 0.919, 0.877, 0.5745], ["Ti", 0.5629, 0.7842, 0.3204], ["O", 0.1283, 0.1924, 0.0326], ["O", 0.1191, 0.4719, 0.8566], ["N", 0.2195, 0.4486, 0.612], ["O", 0.5101, 0.502, 0.4495], ["Ti", 0.4564, 0.5351, 0.2824], ["O", 0.5648, 0.7298, 0.7402], ["O", 0.3875, 0.1128, 0.3083], ["Ti", 0.5281, 0.1924, 0.2262], ["O", 0.8194, 0.3821, 0.0961], ["O", 0.8421, 0.9666, 0.1155], ["O", 0.0046, 0.3184, 0.6693], ["N", 0.2945, 0.6295, 0.8169], ["Ti", 0.2787, 0.0133, 0.6387], ["O", 0.4075, 0.6916, 0.3308], ["N", 0.2057, 0.6773, 0.0296], ["Al", 0.3084, 0.9675, 0.2585], ["O", 0.6788, 0.9315, 0.7034], ["O", 0.6114, 0.5207, 0.0178], ["Ti", 0.3596, 0.415, 0.5236], ["O", 0.4418, 0.4251, 0.689], ["O", 0.9411, 0.6951, 0.219], ["N", 0.4407, 0.0162, 0.5787], ["Ti", 0.2493, 0.1613, 0.1161], ["O", 0.3352, 0.9875, 0.092], ["O", 0.5328, 0.3647, 0.2102], ["Ti", 0.243, 0.7035, 0.3965], ["O", 0.0507, 0.8944, 0.0961]]}, "run_times": ["r²SCAN and HSE06 on the channel's crystal in our DFT code (4 atoms): 11 s on 16 vCPUs (Intel Xeon).", "melt, quench and vibrations of the glass with PET-MAD, 6 runs (108 atoms): 963 to 1,600 s each on 4 vCPUs (AMD EPYC, Intel Xeon).", "r²SCAN relaxation of the glass in our DFT code, 6 runs (108 atoms): 218 to 569 s each on 16 vCPUs (Intel Xeon).", "levels of the glass in our DFT code, once with HSE06 and twice with dielectric-dependent PBE0, 6 runs (108 atoms): 482 to 728 s each on 16 vCPUs (Intel Xeon).", "melt and quench of the insulator on the channel with PET-MAD, 10 runs (292 atoms): 790 to 1,456 s each on 16 vCPUs (AMD EPYC, Intel Xeon).", "r²SCAN relaxation of the stack in our DFT code, 10 runs (382 atoms): 451 to 1,203 s each on 16 vCPUs (Intel Xeon)."]}